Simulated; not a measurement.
{"what": "The passage of one Pd atom through monolayer 1T-TiS₂ with no defect.", "series": ["Metals through monolayer 1T-TiS₂ with no defect (the metal changes)", "Pd through openings in monolayer 1T-TiS₂ (the opening changes)", "Pd through sheets with no defect (the sheet changes)"], "method": "Plane-wave PAW DFT in our DFT code, with a smooth cutoff about 390 eV, Gaussian smearing of 0.05 eV, a dipole correction and a search for lower electronic states at each minimum and top. Structures, and every value that names no other method, are from r²SCAN+rVV10 on a shifted 2×2 k-mesh, at its own lattice constant. The values of HSE06+rVV10, rev-vdW-DF2, RPBE are single points at those structures, and not their own minima or saddles. HSE06's rVV10 has our DFT code's own fitted damping. RPBE has no dispersion. Each value under energies includes the change that r²SCAN+rVV10 gave on a shifted 4×4 k-mesh. The periodic cell is neutral, with one guest, and the sheet free-standing, with no substrate, metal film or field. Energies are static, with no zero-point or thermal terms, and with collinear spin and no spin–orbit coupling.", "search": "The learned potential PET-MAD-S 1.6 proposed the structures: it dropped the atom on up to ten spots of each face (or of one, where they're alike) and put it at 16 random places in the sheet, all within 2.3 Å of the cell's middle, and relaxed 6 ways through, of which 3 had their minima relaxed in DFT. The minima and tops given here were then relaxed in r²SCAN+rVV10, with every atom free and the cell fixed, the tops by a climbing elastic band. The atom was also dropped on any of the usual sites that those lacked in r²SCAN+rVV10 itself. The path is the lowest over all those hops, which may be joined through copies by symmetry. Hops that looked far lower than the highest weren't climbed. No path was tried on which the atom stays behind in place of one of the sheet's, so a lower route may exist.", "lab_check": "The barriers are unchecked, as we found no measured one for a metal's passage through a known opening. Against related measurements, mostly on supported sheets or bulk crystals, r²SCAN+rVV10 missed two of our marks. Taking a top under the free atom's energy plus 0.3 eV as passable, it gave 4 of 5 reported outcomes (3 of them inferred with DFT's help), but not the only one that was blocked, Au at bilayer silica. For K on graphene it gave a binding 46% (0.46 eV) stronger, and a height just over 7% lower, than those on graphite, against marks of 25% and 7%. It met our marks on 6 bond lengths in graphene's holes (1.2% off on average; 4 are EXAFS fits of N-doped carbon powders) and on adatoms' sites and magnetism (5 of 6 right, but not Co's site).", "known_errors": "The search can miss a lower path or minimum. A second one, with other random starts and twice the effort, moved 5 of 58 random cases' barriers by over 0.1 eV: one down by 0.4 eV (53%), and four up by 8 to 14%. Another learned potential led DFT to a barrier over 0.1 eV lower in 2 of 27 (by 4 to 5%), and to such a deeper minimum in 1 of 28 (by 7% of its binding). Cells about twice as large moved 10 barriers by 0.05 eV on average (1.5% of their mean, but 45% of the smallest), and their binding energies by up to 7%, though the cases that depend most on the k-mesh weren't among them. In 4 cases VASP, on the same structures, differed by up to 0.02 eV in the barrier (at most 8%) and up to 0.13 eV in the binding energy (29% of that one).", "definitions": "A minimum counts if the guest has pulled none of the sheet's atoms from its place, or else only where no other was found. A landing is the lowest such one that an atom dropped from that side relaxed into, which can lie within the sheet, or at which the proposed paths stopped at over 1.9 Å from the middle on that side, if the way from there has the same top. A barrier is the path's top over that landing, so it leaves out the energy to get away again afterwards. The binding energy is the free atom's and the empty sheet's, less that of the deepest minimum that counts, which needn't lie on the path. A height is over the sheet's middle plane, as that lies about the atom. The solid metal is fcc Pd.", "empty_sheet": {"cell": "Ti16S32", "unstrained_lattice_constant_A": 3.411, "faces_are_alike": true, "widest_straight_channel_radius_to_the_nuclei_A": 1.14, "cell_moment_muB": {"r²SCAN+rVV10": 0.0, "HSE06+rVV10": 0.0, "rev-vdW-DF2": 0.0, "RPBE": 0.0}, "work_function_of_the_upper_face_eV": 5.98}, "free_atom_moment_muB": {"r²SCAN+rVV10": 0.0, "HSE06+rVV10": 0.0, "rev-vdW-DF2": 0.0, "RPBE": 0.0}, "energies": {"barrier_from_above_eV": {"r²SCAN+rVV10": 2.35, "HSE06+rVV10": 2.35, "rev-vdW-DF2": 2.2, "RPBE": 2.27}, "binding_energy_eV": {"r²SCAN+rVV10": 3.69, "HSE06+rVV10": 3.12, "rev-vdW-DF2": 3.41, "RPBE": 2.51}, "top_over_the_free_atom_eV": {"r²SCAN+rVV10": -1.34, "HSE06+rVV10": -0.77, "rev-vdW-DF2": -1.2, "RPBE": -0.24}, "deepest_minimum_over_the_solid_metal_eV": {"r²SCAN+rVV10": 0.75}, "top_over_the_solid_metal_eV": {"r²SCAN+rVV10": 3.1}}, "agreement": {"barrier_from_above": "The 4 functionals span 0.15 eV (6% of r²SCAN+rVV10's value), and agree on the sign.", "binding_energy": "The 4 functionals span 1.18 eV (32% of r²SCAN+rVV10's value), and agree on the sign.", "top_over_the_free_atom": "The 4 functionals span 1.10 eV (82% of r²SCAN+rVV10's value), and agree on the sign."}, "rates": {"about": "log₁₀ of the passages a second of an atom at the upper landing, by Arrhenius's law with an assumed, and not calculated, attempt frequency of 10¹³ per second. It leaves out getting away on the far side, and the atom's leaving by easier ways.", "at_100_C": {"r²SCAN+rVV10": -18.7, "HSE06+rVV10": -18.7, "rev-vdW-DF2": -16.7, "RPBE": -17.7, "spread_in_decades": 2.0}, "at_400_C": {"r²SCAN+rVV10": -4.6, "HSE06+rVV10": -4.6, "rev-vdW-DF2": -3.5, "RPBE": -4.0, "spread_in_decades": 1.1}}, "landing_from_above": {"height_A": 2.07, "nearest_neighbours_A": {"S": [2.29, 2.29, 2.3], "Ti": [2.84, 2.84, 2.85]}, "guest_hirshfeld_moment_muB": 0.0, "guest_bader_charge_e": 0.15, "largest_move_of_a_sheet_atom_A": 0.24, "cell_moment_muB": {"r²SCAN+rVV10": 0.0, "HSE06+rVV10": 0.0, "rev-vdW-DF2": 0.0, "RPBE": 0.0}, "work_function_of_the_upper_face_eV": 5.65}, "top_of_the_path": {"height_A": 0.15, "nearest_neighbours_A": {"S": [2.29, 2.46], "Ti": [2.38, 2.44, 2.62]}, "guest_hirshfeld_moment_muB": 0.0, "guest_bader_charge_e": -0.05, "sheet_bonds_opened": ["S–Ti from 2.45 to 3.69 Å", "S–Ti from 2.45 to 4.36 Å"], "largest_move_of_a_sheet_atom_A": 1.0, "cell_moment_muB": {"r²SCAN+rVV10": 0.0, "HSE06+rVV10": 0.0, "rev-vdW-DF2": 0.0, "RPBE": 0.0}, "work_function_of_the_upper_face_eV": 5.94, "energy_of_bending_the_sheet_alone_eV": 2.52}, "path": {"about": "From above to below, in r²SCAN+rVV10, without the finer mesh. Energies count from the landing from above, and the images' include the smearing's entropy.", "steps": [{"minimum_eV": 0.0, "height_A": 2.07, "nearest_neighbours_A": {"S": [2.29, 2.29, 2.3], "Ti": [2.84, 2.84, 2.85]}}, {"hop": "climbed", "top_eV": 2.36, "images_height_A": [2.07, 1.98, 1.41, 0.79, 0.15, -0.69, -1.27, -1.97, -2.07], "images_eV": [0.0, 0.27, 1.06, 1.54, 2.36, 1.59, 1.18, 0.3, 0.0], "images_cell_moment_muB": [0, 0, 0, 0, 0, 0, 0, 0, 0]}, {"minimum_eV": 0.0, "height_A": -2.07, "nearest_neighbours_A": {"S": [2.29, 2.29, 2.3], "Ti": [2.84, 2.84, 2.85]}}], "higher_paths_tops_eV": [2.43]}, "structures": {"about": "Cartesian positions in Å, from r²SCAN+rVV10, of the guest and of 24 of the sheet's atoms about its way.", "cell": [[13.645, 0.0, 0.0], [-6.822, 11.817, 0.0], [0.0, 0.0, 17.0]], "empty": ["Ti -0.84 1.50 0.00", "S 0.86 0.50 1.41", "S -0.86 -0.50 -1.41", "S -0.86 3.44 1.41", "S -2.55 2.47 -1.41", "Ti 2.57 -4.41 0.00", "Ti 0.84 -1.50 0.00", "S 2.55 -2.47 1.41", "S 0.86 -3.44 -1.41", "Ti 2.54 1.45 0.00", "S 4.26 0.49 1.41", "S 2.56 -0.49 -1.41", "Ti 0.87 4.46 0.00", "S 2.56 3.45 1.41", "S 0.85 2.45 -1.41", "Ti 4.28 -1.45 0.00", "S 4.27 2.47 -1.41", "Ti -4.28 1.45 0.00", "S -2.56 0.49 1.41", "S -4.26 -0.49 -1.41", "Ti -0.87 -4.46 0.00", "Ti -2.54 -1.45 0.00", "S -0.85 -2.45 1.41", "S -2.56 -3.45 -1.41"], "landing_from_above": ["Pd -0.85 -0.49 2.22", "Ti -0.85 1.49 0.17", "S 1.04 0.60 1.50", "S -0.85 -0.49 -1.23", "S -0.85 3.49 1.46", "S -2.50 2.44 -1.37", "Ti 2.56 -4.43 -0.02", "Ti 0.85 -1.48 0.17", "S 2.59 -2.48 1.45", "S 0.86 -3.39 -1.38", "Ti 2.57 1.48 -0.10", "S 4.29 0.51 1.35", "S 2.52 -0.53 -1.38", "Ti 0.86 4.44 -0.01", "S 2.59 3.47 1.36", "S 0.80 2.44 -1.38", "Ti 4.27 -1.46 -0.02", "S 4.26 2.46 -1.49", "Ti -4.29 1.49 -0.10", "S -2.74 0.60 1.51", "S -4.22 -0.53 -1.37", "Ti -0.86 -4.47 -0.11", "Ti -2.56 -1.47 0.18", "S -0.85 -2.67 1.50", "S -2.57 -3.39 -1.38"], "top_of_the_path": ["Pd 0.40 -0.02 0.20", "Ti -0.96 1.95 0.68", "S 0.91 1.12 2.12", "S -0.80 -0.77 -1.80", "S -0.93 3.90 1.79", "S -2.42 2.48 -1.14", "Ti 2.66 -4.57 -0.16", "Ti 0.91 -2.12 -0.78", "S 2.41 -2.58 1.08", "S 0.89 -3.98 -1.93", "Ti 2.44 1.61 0.43", "S 4.26 0.40 1.47", "S 2.51 -0.38 -1.36", "Ti 0.90 4.63 0.13", "S 2.62 3.70 1.62", "S 0.73 2.53 -1.01", "Ti 4.21 -1.44 -0.08", "S 4.16 2.43 -1.27", "Ti -4.24 1.41 0.08", "S -2.56 0.36 1.45", "S -4.26 -0.41 -1.43", "Ti -0.94 -4.67 -0.18", "Ti -2.39 -1.50 -0.29", "S -0.67 -2.53 1.01", "S -2.62 -3.55 -1.58"]}, "run_times": ["relaxation with r²SCAN+rVV10 in our DFT code (3 atoms): 6 s on 8 vCPUs (AMD EPYC).", "starting structures, relaxed by the learned potential PET-MAD-S 1.6 (48 atoms): 31 s on 4 vCPUs (AMD EPYC).", "r²SCAN+rVV10 relaxations in our DFT code, with searches for lower electronic states, 9 runs (48 to 49 atoms): 81 to 240 s each on 16 vCPUs (AMD EPYC).", "a search for resting places and paths, by the learned potential PET-MAD-S 1.6 (49 atoms): 869 s on 8 vCPUs (AMD EPYC).", "r²SCAN+rVV10 climbing elastic band in our DFT code, with a search for lower electronic states at its top, 3 runs (49 atoms): 388 to 564 s each on 16 vCPUs (AMD EPYC).", "single points in our DFT code, with searches for lower electronic states, by r²SCAN+rVV10, rev-vdW-DF2, RPBE, 4 runs (1 to 49 atoms): 144 to 579 s each on 16 vCPUs (AMD EPYC).", "HSE06+rVV10 single point in our DFT code, started from r²SCAN+rVV10's, with searches for lower electronic states, 4 runs (1 to 49 atoms): 21 to 40 s each on one H200.", "single points in our DFT code, with searches for lower electronic states, by r²SCAN+rVV10 (48 atoms): 134 s on 16 vCPUs (AMD EPYC).", "r²SCAN+rVV10 relaxation of the solid metal in our DFT code (1 atoms): 17 s on 8 vCPUs (AMD EPYC)."]}